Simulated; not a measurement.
{"material": "amorphous SiO₂/largely crystalline HfO₂ with an oxide layer of 75% Zr and 25% Sc", "family": "dipole layers between amorphous silica and largely crystalline hafnia", "design": {"dopant": "Zr", "codopant": "Sc", "share": 25}, "added_cations_1e14_per_cm2": {"Sc": 1.81, "Zr": 5.44}, "method": "Learned potentials made this structure. NEP89 quenched the two films, and PET-MAD relaxed them, and then, with every mass set to 25 u, melted the middle of the stack at 5000 K, held it at 3200 K for 4.5 ps, cooled it to 1400 K in 9 ps and then to 100 K, and relaxed it. r²SCAN at 500 eV (PAW, Γ point, dipole correction) then relaxed it for up to 12 steps, towards 0.12 eV/Å. Atoms tagged 0 stayed where the potentials put them, and those tagged 2 moved as one body. The undoped stacks' and crystalline oxides' values were calculated beforehand in the DFT code, with the same PAW files. A threshold shift is the vacuum step of a blank, which is the same stack with a layer of HfO₂, less this stack's.", "check_against_measurements": "This method missed its check: for six elements, differences between mean shifts were 0.32 V off, where 0.25 was allowed and predicting no change gives 0.44. That supports a large change's direction, and not its size. The other quantities are unchecked. Measured with Sc alone, in other stacks: −0.05 V for a whole film of its oxide, with fixed charge taken out (Adachi et al., ECS Transactions 11(4), 157, 2007). No measured shift was compared for Zr.", "limits": "There is no silicon channel, gate metal or fixed charge, and the layer was put at the interface by hand. The potentials have no explicit long-range electrostatics. PET-MAD's energies favour large dipoles more than r²SCAN's do, so it probably exaggerates differences between layers. The slab's free faces can set its gap. The melt's height is fixed by an assumed volume for each oxide, which the added thickness mostly repeats.", "note": "This is one small glass. Its step scatters from glass to glass by 0.6 to 1.2 V, depending on the layer, so only the mean of many is a prediction. A state's shares are as the DFT code divides it among the atoms, and another division would give other shares.", "zero_of_the_shifts": "The blank only adds HfO₂ to HfO₂, which should shift nothing, yet its vacuum step lies 0.26 ± 0.05 V from that of the stack with no layer, for an unknown cause. So the zero of these shifts is unsure by about that much, and those from the blank were mostly more negative than the measured ones. This layer's mean shift is negative from the blank and positive from the stack with no layer, so the calculation doesn't show which way it moves a threshold.", "threshold_shift_of_all_cells_V": {"mean": -0.095, "standard_error": 0.066, "cells": 127, "mean_from_the_stack_with_no_layer": 0.167}, "r2SCAN": {"vacuum_step_hafnia_less_silica_eV": -2.081, "slab_gap_eV": 4.294, "highest_filled_state_shares": {"Si": 0.03, "O": 0.96, "Hf": 0.0, "Zr": 0.01, "Sc": 0.01}, "lowest_empty_state_shares": {"Si": 0.0, "O": 0.39, "Hf": 0.6, "Zr": 0.0, "Sc": 0.0}, "threshold_shift_V": 0.215, "largest_force_left_eV_per_angstrom": 0.058, "dopants": {"Sc": {"effective_coordination_number": 5.08, "oxygen_bond_angstrom": 2.073, "share_of_its_oxygens_on_Si": 0.55, "share_of_its_oxygens_on_Hf": 0.45}, "Zr": {"effective_coordination_number": 5.32, "oxygen_bond_angstrom": 2.075, "share_of_its_oxygens_on_Si": 0.32, "share_of_its_oxygens_on_Hf": 0.56}}, "Si_O_Si_bridges": 41, "oxygens_on_one_Si": 14, "O_O_bonds": 0}, "structure_from_the_learned_potentials": {"cell_angstrom": [10.5, 10.5, 29.0], "elements": "Si O O O O Si O Si O O O O O O O O Si O O O O Si Si O Si Si Si Si O O O O O O O O O Si O O O Si Si O O O Si O Si Si Si Si O O Si O O O O O O O Si Si O O Si Si O Si O O O O O O O Hf O O O O O O Hf Hf Hf Hf Hf Hf Hf O O Hf Hf Hf Hf Hf Hf Hf Hf Hf Hf O O O O O Hf O O O Hf O O Hf O O O O O O O O O O O O O Hf O O Hf O O O O O Hf O O O O O Zr O O O Zr O O O Zr Sc O Zr O O Zr Zr O O O Sc O O O", "tags": "00000110011001011111111110001000100000011011111001110100100101001111111022111212111212111222212111111221221221112122111222122212221122221112211211111111111111111111111", "positions_angstrom": [[9.438, 1.567, 7.344], [3.667, 6.087, 7.503], [10.252, 8.343, 5.724], [7.912, 2.169, 7.497], [0.241, 3.894, 8.625], [10.438, 9.108, 11.963], [0.664, 1.144, 14.911], [0.986, 3.529, 7.252], [6.335, 0.138, 7.258], [1.046, 5.633, 10.479], [1.448, 8.846, 12.547], [3.45, 8.221, 9.027], [4.907, 9.695, 5.367], [1.577, 2.105, 10.512], [9.073, 8.654, 8.223], [4.21, 1.845, 11.157], [2.168, 5.489, 11.641], [5.882, 7.821, 12.0], [3.051, 4.168, 11.316], [3.976, 9.427, 12.251], [3.49, 8.014, 14.289], [6.39, 6.856, 10.774], [2.186, 1.663, 14.485], [9.372, 5.686, 13.316], [10.252, 5.006, 9.685], [6.342, 1.71, 7.614], [2.511, 9.424, 8.437], [1.383, 8.343, 5.927], [7.614, 3.502, 14.169], [2.467, 2.821, 7.374], [5.47, 8.047, 7.307], [5.261, 2.635, 6.798], [6.813, 2.535, 11.52], [9.355, 0.16, 6.563], [1.267, 4.969, 6.578], [10.402, 2.577, 6.488], [9.43, 6.233, 8.964], [3.481, 10.419, 5.778], [10.253, 1.352, 8.738], [1.741, 10.235, 9.557], [5.347, 6.569, 9.55], [2.72, 5.62, 6.257], [5.602, 9.393, 12.388], [9.229, 4.267, 10.657], [5.93, 1.72, 9.193], [6.779, 5.51, 11.54], [2.804, 2.561, 11.485], [7.583, 8.795, 5.978], [6.082, 9.27, 6.443], [5.772, 1.547, 10.798], [2.939, 8.273, 12.748], [9.084, 7.704, 9.514], [2.229, 6.995, 5.493], [10.384, 0.146, 11.302], [9.071, 9.065, 6.634], [2.196, 9.582, 5.208], [3.163, 0.408, 14.665], [1.453, 8.596, 7.533], [3.56, 4.339, 5.59], [7.602, 7.702, 10.134], [3.37, 10.364, 7.419], [10.126, 8.173, 10.659], [4.518, 7.212, 8.316], [3.714, 2.834, 6.277], [2.284, 2.202, 12.97], [9.731, 6.271, 16.397], [0.344, 5.066, 16.539], [0.037, 4.592, 13.537], [6.984, 3.609, 18.11], [0.659, 0.858, 10.028], [6.13, 0.037, 11.376], [3.457, 1.497, 5.347], [0.197, 9.864, 21.765], [3.701, 2.09, 21.973], [4.345, 5.205, 14.402], [0.195, 4.204, 15.141], [1.723, 9.07, 16.343], [7.2, 0.618, 23.354], [5.46, 3.459, 20.221], [7.196, 9.864, 21.767], [0.101, 4.059, 17.831], [5.399, 8.45, 16.219], [5.447, 3.239, 16.045], [5.448, 7.025, 23.785], [6.93, 4.786, 19.691], [3.699, 0.616, 23.353], [10.449, 10.173, 16.238], [7.183, 10.211, 19.643], [3.593, 10.09, 19.582], [1.948, 8.455, 22.25], [8.949, 3.208, 22.269], [8.947, 4.582, 23.739], [1.95, 1.768, 23.789], [1.717, 7.593, 18.267], [5.449, 8.455, 22.249], [0.17, 10.329, 19.69], [8.844, 2.383, 18.327], [7.028, 9.895, 15.763], [8.926, 7.71, 18.064], [3.69, 4.474, 19.689], [5.318, 1.848, 17.732], [7.198, 5.874, 23.364], [3.698, 5.875, 23.364], [7.31, 1.077, 18.011], [8.948, 7.024, 23.785], [5.447, 9.829, 23.716], [5.189, 5.916, 19.521], [1.946, 4.582, 23.738], [5.45, 3.206, 22.27], [5.528, 8.693, 20.029], [1.849, 5.713, 16.675], [5.342, 0.74, 19.588], [0.198, 5.874, 23.363], [8.671, 3.105, 16.421], [3.696, 4.614, 21.784], [0.199, 0.618, 23.353], [1.93, 0.656, 19.826], [7.466, 6.368, 18.457], [3.63, 8.389, 18.148], [0.197, 4.616, 21.783], [5.448, 4.583, 23.738], [7.199, 4.616, 21.783], [0.096, 8.994, 18.1], [0.199, 2.093, 21.974], [8.951, 9.827, 23.718], [1.947, 7.024, 23.783], [8.944, 0.934, 19.948], [3.699, 7.338, 21.968], [0.197, 7.338, 21.966], [8.949, 8.453, 22.25], [10.403, 6.608, 18.971], [8.974, 3.798, 19.954], [1.95, 3.207, 22.27], [8.949, 1.767, 23.791], [7.198, 7.337, 21.967], [7.2, 2.092, 21.975], [10.286, 0.979, 17.743], [7.154, 8.968, 17.939], [0.451, 4.806, 19.694], [5.451, 1.767, 23.792], [1.95, 9.829, 23.718], [1.865, 8.62, 20.03], [8.824, 8.753, 19.989], [3.694, 9.863, 21.765], [5.571, 7.503, 18.228], [9.933, 3.204, 12.97], [3.653, 0.503, 17.709], [3.898, 3.44, 18.01], [5.206, 6.887, 14.783], [6.269, 9.417, 13.908], [9.482, 8.718, 13.218], [5.018, 6.013, 16.739], [7.082, 4.3, 15.916], [8.974, 7.232, 14.506], [1.92, 3.505, 20.186], [3.65, 4.389, 16.096], [2.59, 2.873, 15.467], [8.642, 0.522, 15.328], [3.661, 9.701, 16.105], [7.939, 4.02, 12.124], [8.918, 8.661, 16.122], [1.443, 5.176, 13.068], [2.276, 5.906, 19.328], [9.306, 2.318, 14.715], [3.018, 6.853, 11.903], [7.179, 6.323, 14.991], [5.559, 0.589, 16.142]]}, "structure_after_r2SCAN": {"cell_angstrom": [10.5, 10.5, 29.0], "elements": "Si O O O O Si O Si O O O O O O O O Si O O O O Si Si O Si Si Si Si O O O O O O O O O Si O O O Si Si O O O Si O Si Si Si Si O O Si O O O O O O O Si Si O O Si Si O Si O O O O O O O Hf O O O O O O Hf Hf Hf Hf Hf Hf Hf O O Hf Hf Hf Hf Hf Hf Hf Hf Hf Hf O O O O O Hf O O O Hf O O Hf O O O O O O O O O O O O O Hf O O Hf O O O O O Hf O O O O O Zr O O O Zr O O O Zr Sc O Zr O O Zr Zr O O O Sc O O O", "tags": "00000110011001011111111110001000100000011011111001110100100101001111111022111212111212111222212111111221221221112122111222122212221122221112211211111111111111111111111", "positions_angstrom": [[9.438, 1.567, 7.344], [3.667, 6.087, 7.503], [10.252, 8.343, 5.724], [7.912, 2.169, 7.497], [0.241, 3.894, 8.625], [10.262, 9.221, 11.916], [0.298, 1.294, 14.739], [0.986, 3.529, 7.252], [6.335, 0.138, 7.258], [0.907, 5.612, 10.523], [1.243, 8.941, 12.522], [3.45, 8.221, 9.027], [4.907, 9.695, 5.367], [1.558, 2.157, 10.387], [9.073, 8.654, 8.223], [4.115, 1.891, 11.147], [2.053, 5.521, 11.648], [5.727, 7.857, 11.915], [2.986, 4.245, 11.298], [3.784, 9.461, 12.097], [3.206, 8.162, 14.199], [6.308, 6.876, 10.741], [1.833, 1.782, 14.33], [9.218, 5.874, 13.158], [10.182, 4.977, 9.658], [6.342, 1.71, 7.614], [2.511, 9.424, 8.437], [1.383, 8.343, 5.927], [7.33, 3.649, 13.991], [2.467, 2.821, 7.374], [5.47, 8.047, 7.307], [5.261, 2.635, 6.798], [6.707, 2.483, 11.485], [9.355, 0.16, 6.563], [1.267, 4.969, 6.578], [10.402, 2.577, 6.488], [9.43, 6.233, 8.964], [3.481, 10.419, 5.778], [10.253, 1.352, 8.738], [1.739, 10.227, 9.571], [5.312, 6.516, 9.522], [2.72, 5.62, 6.257], [5.4, 9.423, 12.257], [9.066, 4.233, 10.512], [5.846, 1.751, 9.156], [6.634, 5.548, 11.544], [2.713, 2.639, 11.41], [7.583, 8.795, 5.978], [6.082, 9.27, 6.443], [5.647, 1.551, 10.736], [2.718, 8.365, 12.641], [9.036, 7.693, 9.498], [2.229, 6.995, 5.493], [10.3, 0.234, 11.24], [9.071, 9.065, 6.634], [2.196, 9.582, 5.208], [2.748, 0.481, 14.483], [1.453, 8.596, 7.533], [3.56, 4.339, 5.59], [7.546, 7.68, 10.112], [3.37, 10.364, 7.419], [10.014, 8.213, 10.668], [4.518, 7.212, 8.316], [3.714, 2.834, 6.277], [2.046, 2.312, 12.836], [9.406, 6.507, 16.212], [-0.025, 5.275, 16.372], [-0.177, 4.74, 13.43], [6.534, 3.832, 17.875], [0.659, 0.874, 9.994], [5.974, 0.018, 11.234], [3.457, 1.497, 5.347], [-0.32, 10.132, 21.528], [3.184, 2.358, 21.736], [4.074, 5.366, 14.174], [-0.158, 4.351, 15.033], [1.273, 9.171, 16.14], [6.683, 0.886, 23.117], [4.954, 3.691, 19.988], [6.679, 10.132, 21.53], [-0.331, 4.297, 17.655], [5.035, 8.595, 16.059], [5.023, 3.372, 15.8], [4.931, 7.292, 23.548], [6.434, 4.994, 19.452], [3.182, 0.884, 23.115], [10.014, 10.33, 16.018], [6.677, 10.459, 19.418], [3.078, 10.318, 19.339], [1.431, 8.723, 22.012], [8.432, 3.476, 22.032], [8.43, 4.85, 23.501], [1.432, 2.036, 23.552], [1.245, 7.808, 18.025], [4.931, 8.722, 22.012], [-0.323, 10.558, 19.446], [8.352, 2.588, 18.128], [6.631, 10.094, 15.656], [8.463, 7.93, 17.881], [3.189, 4.685, 19.437], [4.784, 2.01, 17.457], [6.68, 6.142, 23.127], [3.18, 6.143, 23.126], [6.812, 1.288, 17.745], [8.43, 7.291, 23.547], [4.93, 10.097, 23.479], [4.692, 6.129, 19.288], [1.429, 4.85, 23.501], [4.932, 3.474, 22.033], [5.036, 8.93, 19.807], [1.487, 5.903, 16.472], [4.839, 0.966, 19.34], [-0.319, 6.142, 23.125], [8.265, 3.297, 16.242], [3.179, 4.882, 21.547], [-0.318, 0.886, 23.115], [1.427, 0.897, 19.587], [7.005, 6.598, 18.283], [3.17, 8.575, 17.922], [-0.32, 4.884, 21.546], [4.931, 4.851, 23.501], [6.682, 4.884, 21.546], [-0.377, 9.212, 17.872], [-0.319, 2.361, 21.737], [8.434, 10.095, 23.48], [1.43, 7.292, 23.546], [8.431, 1.162, 19.726], [3.181, 7.606, 21.73], [-0.32, 7.605, 21.729], [8.431, 8.721, 22.012], [9.933, 6.859, 18.798], [8.473, 4.021, 19.746], [1.433, 3.475, 22.032], [8.432, 2.034, 23.554], [6.681, 7.605, 21.729], [6.683, 2.36, 21.738], [9.79, 1.165, 17.518], [6.709, 9.198, 17.753], [-0.035, 5.059, 19.489], [4.934, 2.035, 23.554], [1.432, 10.097, 23.48], [1.379, 8.87, 19.787], [8.344, 8.99, 19.781], [3.176, 10.131, 21.527], [5.117, 7.704, 18.044], [9.719, 3.348, 12.865], [3.14, 0.683, 17.469], [3.449, 3.662, 17.758], [4.939, 7.039, 14.62], [5.994, 9.468, 13.794], [9.27, 8.925, 13.164], [4.644, 6.163, 16.522], [6.666, 4.434, 15.689], [8.646, 7.382, 14.339], [1.425, 3.743, 19.96], [3.256, 4.582, 15.828], [2.231, 2.995, 15.307], [8.243, 0.702, 15.147], [3.246, 9.778, 15.904], [7.78, 4.027, 11.972], [8.455, 8.83, 15.936], [1.31, 5.209, 13.074], [1.79, 6.132, 19.103], [8.98, 2.49, 14.59], [2.832, 6.93, 11.852], [6.882, 6.426, 14.821], [5.061, 0.707, 15.915]]}, "run_times": ["melt and quench of 2 cells with the learned potential PET-MAD, 64 runs (167 atoms): 2,352 to 5,204 s each on 4 vCPUs (AMD EPYC, Intel Xeon).", "r²SCAN relaxation, 128 runs (167 atoms): 99 to 1,208 s each on 16 vCPUs (AMD EPYC, Intel Xeon).", "HSE06 single point, 4 runs (167 atoms): 460 to 646 s each on 16 vCPUs (AMD EPYC)."]}